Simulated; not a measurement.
{"formula": "CsSbS2", "space_group": "P2_1/c", "property": "surface energy and band edges", "of": {"face": "(1 1 0)", "termination": "Cs, with S at 0.17 Å beneath it as cut"}, "method": {"name": "r²SCAN+rVV10 on a slab, with HSE06 for the band edges that are marked so", "program": "dft", "known_error": "In our tests on ten faces, ionisation energies were on average 0.4 eV off in HSE06 and 0.8 in r²SCAN, and up to 1.1 and 1.7 too low (MgO), and seven faces' affinities 0.3 and 0.4 eV off on average, and up to 0.9 and 1.2; the surface energy is untested."}, "notes": ["The slab is bare and stoichiometric. A learned potential (PET-OMat) chose its cut and starting positions, from which r²SCAN+rVV10 relaxed it, with its middle held. A reconstruction may have been missed.", "The values leave out spin–orbit coupling.", "The remaining notes are on the crystal's structure and ground state.", "The gap in r²SCAN+rVV10 is typically 20 to 30% too narrow, by our tests."], "values": {"surface_energy_J_per_m2": 0.24, "ionisation_energy_eV": 4.38, "electron_affinity_eV": 2.23, "ionisation_energy_hse06_eV": 4.67, "electron_affinity_hse06_eV": 2.05, "gap_at_face_eV": 2.15, "tensile_surface_stress_averaged_over_directions_N_per_m": 0.1, "outer_atoms_move_out_from_slab_middle_A": {"Cs": -0.18}}, "structure": {"cell": {"a": 7.539, "b": 9.802, "c": 7.121, "beta": 102.32}, "sites": [["Cs", "4e", 0.1564, 0.0688, 0.2896], ["Sb", "4e", 0.4059, 0.6675, 0.3617], ["S", "4e", 0.1849, 0.7452, 0.547], ["S", "4e", 0.3174, 0.0655, 0.8019]], "relaxed_in": "r²SCAN+rVV10", "starting_structure": "a measured one from the Crystallography Open Database", "slab": {"atoms": 48, "thickness_A": 17.7, "surface_cell": {"a": 7.12, "b": 12.37, "gamma": 97.5}}}, "ground_state": {"method": "r²SCAN+rVV10", "program": "dft", "energy_above_hull_meV_per_atom": 0, "magnetic_order": "none"}, "notes_on_the_results": {"notes": ["The cut breaks 11.5 Cs–S (3.55 to 3.78 Å) bonds per nm², besides 2.3 Sb–S (2.99 Å) contacts, for the two new faces together."]}, "run_times": {"this_property": ["The learned potential PET-OMat, first guess at the structure, which DFT may not use (16 atoms): 13 s on 4 vCPUs (Intel Xeon).", "The learned potential PET-OMat, screening and relaxations of candidate slabs, 3 runs (at most 128 atoms): from 62 s (1 face) to 7.5 min (15 faces) on 16 vCPUs (AMD EPYC), summing to 9.7 min.", "r²SCAN+rVV10 relaxation in a fixed cell, 10 runs (cell with vacuum): from 18 s (32 atoms, 6 k-points, 6 steps) to 60 s (48 atoms, 9 k-points, 12 steps) on 16 vCPUs (AMD EPYC), summing to 6.0 min.", "r²SCAN+rVV10 single point, 9 runs: from 14 s (16 atoms, 3×3×3 k-mesh) to 33 s (32 atoms, 9 k-points, cell with vacuum) on 4 vCPUs, summing to 3.6 min.", "r²SCAN+rVV10 single point, 8 runs (cell with vacuum): from 14 s (32 atoms, 9 k-points) to 31 s (48 atoms, 9 k-points) on 16 vCPUs (AMD EPYC), summing to 2.8 min.", "r²SCAN+rVV10 single point with band energies, 5 runs (48 atoms, cell with vacuum): from 42 s (9 k-points, bands at 14 k-points) to 78 s (6 k-points, bands at 17 k-points) on 16 vCPUs (AMD EPYC), summing to 4.6 min.", "r²SCAN+rVV10 single point with band energies (16 atoms, 20 k-points, bands at 1 k-point): 11 s on 4 vCPUs (AMD EPYC).", "HSE06 single point with band energies (16 atoms, 20 k-points, bands at 4 k-points): 24 s on 16 vCPUs (AMD EPYC).", "HSE06 single point, 4 runs (32 atoms, cell with vacuum): from 36 s (2 k-points) to 54 s (4 k-points) on 16 vCPUs (AMD EPYC), summing to 3.0 min.", "Together these used 7.3 vCPU-hours.", "These runs were for 5 cuts of its faces together."]}}